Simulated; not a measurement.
{"formula": "Au3Ga2Bi", "space_group": "Pmmn", "property": "band gap", "method": {"name": "HSE06, without phonons or spin–orbit coupling, but for the values that name the coupling", "program": "dft", "known_error": "In our tests HSE06 closed several narrow gaps, of up to 0.3 eV, and an optical one of 0.75 eV. A zero can also be false where the real crystal has a lower symmetry."}, "structure": {"origin_choice": 2, "cell": {"a": 3.758, "b": 12.852, "c": 5.148}, "sites": [["Au", "2a", 0.25, 0.25, 0.1698], ["Au", "4e", 0.25, 0.0708, 0.8251], ["Ga", "4e", 0.25, 0.0595, 0.332], ["Bi", "2b", 0.25, 0.75, 0.3289]], "relaxed_in": "r²SCAN", "starting_structure": "a calculated one from the Alexandria database"}, "values": {"band_gap_eV": 0.0, "band_gap_with_spin_orbit_eV": 0.0}, "ground_state": {"method": "r²SCAN", "program": "dft", "energy_above_hull_meV_per_atom": 39, "band_gap_eV": 0.0, "band_gap_with_spin_orbit_eV": 0.0, "magnetic_order": "none"}, "notes_on_the_results": {"notes": ["When HSE06 is made self-consistent with spin–orbit coupling, there is still no gap."]}, "run_times": {"this_property": ["HSE06 single point with band energies (12 atoms, 72 k-points, bands at 7 k-points): 43 s on 16 vCPUs (AMD EPYC).", "r²SCAN+SOC single point with band energies (12 atoms, 112 k-points, with a search for the band edges over many further k-points): 22 s on 16 vCPUs (AMD EPYC).", "HSE06+SOC single point with band energies (12 atoms, 72 k-points, bands at 4 k-points): 3.3 min on 32 vCPUs (AMD EPYC).", "Together these used 2.1 vCPU-hours."]}}